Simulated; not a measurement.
{"series": "recombinative desorption, as the crystal changes (reaction: Br* + H* → HBr(g); face: (001)-2×1; cover of the other sites: H; site: the two atoms of one dimer)", "what_changes": "the crystal", "about": "These values are gathered from the members' own records, and the series may have further members that aren't given here. A pair of members is compared in the methods that have both. The methods disagree on it if two put it in opposite orders, each by more than any stated margin, and it's otherwise too close to tell if one is within that margin. Signs are counted likewise. A percentage is null where the mean size is within the margin. Agreement between methods doesn't show that they're right.", "quantities": [{"quantity": "the barrier from the lowest earlier minimum on the surface to the saddle, in eV", "methods_and_checks": [{"for": ["3C-SiC, at the two atoms of one dimer (Si–Br and Si–H)"], "about": "Plane-wave PAW DFT on slabs in the DFT code, with no zero-point terms. A learned potential proposed the structures, r²SCAN+rVV10 converged them, and any other method is a single point on those. This sort of step missed our check against measurements. Against 6 measured barriers to the desorption of H₂ from Si, Ge and diamond, and of HCl and HBr from Ge, with zero-point terms added and the lowest of our mechanisms for each, r²SCAN+rVV10 was off by 0.33 eV on average (15% of their mean size), and too high in 4. On the same structures the error was 0.34 eV (15%) in HSE06-D3(BJ), 0.43 eV (19%) in rev-vdW-DF2, 0.49 eV (21%) in RPBE. Of 8 differences over 0.3 eV between those cases, r²SCAN+rVV10 had the right sign in 8, and was off by 0.63 eV (39%) on average. Most of the references rest on desorption peaks with an assumed prefactor, and are uncertain by about 15%. The largest misses, on diamond, are each for one mechanism. RPBE has no dispersion term, so can put a state that dispersion binds, as it does a large adsorbed molecule, far too high. The methods' agreement is therefore also counted without it."}, {"for": ["Ge, at the two atoms of one dimer (Ge–Br and Ge–H)", "Si, at the two atoms of one dimer (Si–Br and Si–H)", "diamond, at the two atoms of one dimer (C–Br and C–H)"], "about": "Plane-wave PAW DFT on slabs in the DFT code, with no zero-point terms. A learned potential proposed the structures, r²SCAN+rVV10 converged them, and any other method is a single point on those. This sort of step missed our check against measurements. Against 6 measured barriers to the desorption of H₂ from Si, Ge and diamond, and of HCl and HBr from Ge, with zero-point terms added and the lowest of our mechanisms for each, r²SCAN+rVV10 was off by 0.33 eV on average (15% of their mean size), and too high in 4. On the same structures the error was 0.34 eV (15%) in HSE06-D3(BJ), 0.43 eV (19%) in rev-vdW-DF2, 0.49 eV (21%) in RPBE. Of 8 differences over 0.3 eV between those cases, r²SCAN+rVV10 had the right sign in 8, and was off by 0.63 eV (39%) on average. Most of the references rest on desorption peaks with an assumed prefactor, and are uncertain by about 15%. The largest misses, on diamond, are each for one mechanism. RPBE has no dispersion term, so can put a state that dispersion binds, as it does a large adsorbed molecule, far too high. The methods' agreement is therefore also counted without it. A value “on a cluster” is a hybrid's on the slab, corrected to the named method on a cluster that is cut from it, and so isn't independent of that hybrid's."}], "members": [{"member": "3C-SiC, at the two atoms of one dimer (Si–Br and Si–H)", "note": "The path rises with no saddle."}, {"member": "Ge, at the two atoms of one dimer (Ge–Br and Ge–H)", "note": "Its own record lists a doubt. Its saddle is very loose, or another motion's.", "r²SCAN+rVV10": 1.98, "HSE06-D3(BJ)": 1.94, "rev-vdW-DF2": 1.6, "RPBE": 1.59, "ωB97M-V on a cluster": 1.96}, {"member": "Si, at the two atoms of one dimer (Si–Br and Si–H)", "note": "Its own record lists a doubt.", "r²SCAN+rVV10": 3.01, "HSE06-D3(BJ)": 2.96, "rev-vdW-DF2": 2.79, "RPBE": 2.68}, {"member": "diamond, at the two atoms of one dimer (C–Br and C–H)", "note": "Only a part of the step has a saddle."}], "agreement": {"margin": 0.03, "all methods but RPBE and ωB97M-V on a cluster": {"on_each_member's_sign": {"agree": 2, "disagree": 0}, "on_each_pair's_order": {"agree": 1, "disagree": 0}}, "all methods": {"on_each_member's_sign": {"agree": 2, "disagree": 0}, "on_each_pair's_order": {"agree": 1, "disagree": 0}}, "HSE06-D3(BJ) against r²SCAN+rVV10": {"on_each_member's_sign": {"agree": 2, "disagree": 0}, "on_each_pair's_order": {"agree": 1, "disagree": 0}, "mean_difference": -0.045, "mean_absolute_difference_as_percent_of_the_mean_size": 1.8, "mean_absolute_difference_in_changes_between_members_as_percent_of_their_mean_size": 1.0}, "rev-vdW-DF2 against r²SCAN+rVV10": {"on_each_member's_sign": {"agree": 2, "disagree": 0}, "on_each_pair's_order": {"agree": 1, "disagree": 0}, "mean_difference": -0.3, "mean_absolute_difference_as_percent_of_the_mean_size": 12.0, "mean_absolute_difference_in_changes_between_members_as_percent_of_their_mean_size": 15.5}, "RPBE against r²SCAN+rVV10": {"on_each_member's_sign": {"agree": 2, "disagree": 0}, "on_each_pair's_order": {"agree": 1, "disagree": 0}, "mean_difference": -0.36, "mean_absolute_difference_as_percent_of_the_mean_size": 14.4, "mean_absolute_difference_in_changes_between_members_as_percent_of_their_mean_size": 5.8}}}, {"quantity": "the largest rise on the whole way from the reactants to the products, any desorption included, in eV", "methods_and_checks": [{"for": ["3C-SiC, at the two atoms of one dimer (Si–Br and Si–H)"], "about": "Plane-wave PAW DFT on slabs in the DFT code, with no zero-point terms. A learned potential proposed the structures, r²SCAN+rVV10 converged them, and any other method is a single point on those. This sort of step missed our check against measurements. Against 6 measured barriers to the desorption of H₂ from Si, Ge and diamond, and of HCl and HBr from Ge, with zero-point terms added and the lowest of our mechanisms for each, r²SCAN+rVV10 was off by 0.33 eV on average (15% of their mean size), and too high in 4. On the same structures the error was 0.34 eV (15%) in HSE06-D3(BJ), 0.43 eV (19%) in rev-vdW-DF2, 0.49 eV (21%) in RPBE. Of 8 differences over 0.3 eV between those cases, r²SCAN+rVV10 had the right sign in 8, and was off by 0.63 eV (39%) on average. Most of the references rest on desorption peaks with an assumed prefactor, and are uncertain by about 15%. The largest misses, on diamond, are each for one mechanism. RPBE has no dispersion term, so can put a state that dispersion binds, as it does a large adsorbed molecule, far too high. The methods' agreement is therefore also counted without it."}, {"for": ["Ge, at the two atoms of one dimer (Ge–Br and Ge–H)", "Si, at the two atoms of one dimer (Si–Br and Si–H)", "diamond, at the two atoms of one dimer (C–Br and C–H)"], "about": "Plane-wave PAW DFT on slabs in the DFT code, with no zero-point terms. A learned potential proposed the structures, r²SCAN+rVV10 converged them, and any other method is a single point on those. This sort of step missed our check against measurements. Against 6 measured barriers to the desorption of H₂ from Si, Ge and diamond, and of HCl and HBr from Ge, with zero-point terms added and the lowest of our mechanisms for each, r²SCAN+rVV10 was off by 0.33 eV on average (15% of their mean size), and too high in 4. On the same structures the error was 0.34 eV (15%) in HSE06-D3(BJ), 0.43 eV (19%) in rev-vdW-DF2, 0.49 eV (21%) in RPBE. Of 8 differences over 0.3 eV between those cases, r²SCAN+rVV10 had the right sign in 8, and was off by 0.63 eV (39%) on average. Most of the references rest on desorption peaks with an assumed prefactor, and are uncertain by about 15%. The largest misses, on diamond, are each for one mechanism. RPBE has no dispersion term, so can put a state that dispersion binds, as it does a large adsorbed molecule, far too high. The methods' agreement is therefore also counted without it. A value “on a cluster” is a hybrid's on the slab, corrected to the named method on a cluster that is cut from it, and so isn't independent of that hybrid's."}], "members": [{"member": "3C-SiC, at the two atoms of one dimer (Si–Br and Si–H)", "note": "No saddle was found.", "r²SCAN+rVV10": 3.98, "HSE06-D3(BJ)": 4.16, "rev-vdW-DF2": 3.62, "RPBE": 3.13}, {"member": "Ge, at the two atoms of one dimer (Ge–Br and Ge–H)", "note": "Its own record lists a doubt.", "r²SCAN+rVV10": 2.3, "HSE06-D3(BJ)": 2.31, "rev-vdW-DF2": 1.89, "RPBE": 1.61, "ωB97M-V on a cluster": 2.35}, {"member": "Si, at the two atoms of one dimer (Si–Br and Si–H)", "note": "Its own record lists a doubt.", "r²SCAN+rVV10": 3.15, "CCSD(T) on a cluster": 3.1, "HSE06-D3(BJ)": 3.15, "rev-vdW-DF2": 2.89, "RPBE": 2.68, "ωB97M-V on a cluster": 3.21}, {"member": "diamond, at the two atoms of one dimer (C–Br and C–H)", "note": "Its own record lists a doubt.", "r²SCAN+rVV10": 3.28, "CCSD(T) on a cluster": 3.22, "HSE06-D3(BJ)": 3.4, "rev-vdW-DF2": 3.06, "RPBE": 2.41, "ωB97M-V": 3.36}], "agreement": {"margin": 0.03, "all methods but RPBE and ωB97M-V on a cluster and CCSD(T) on a cluster": {"on_each_member's_sign": {"agree": 4, "disagree": 0}, "on_each_pair's_order": {"agree": 6, "disagree": 0}}, "all methods": {"on_each_member's_sign": {"agree": 4, "disagree": 0}, "on_each_pair's_order": {"agree": 5, "disagree": 1}}, "HSE06-D3(BJ) against r²SCAN+rVV10": {"on_each_member's_sign": {"agree": 4, "disagree": 0}, "on_each_pair's_order": {"agree": 6, "disagree": 0}, "mean_difference": 0.0775, "mean_absolute_difference_as_percent_of_the_mean_size": 2.4, "mean_absolute_difference_in_changes_between_members_as_percent_of_their_mean_size": 12.6}, "rev-vdW-DF2 against r²SCAN+rVV10": {"on_each_member's_sign": {"agree": 4, "disagree": 0}, "on_each_pair's_order": {"agree": 6, "disagree": 0}, "mean_difference": -0.312, "mean_absolute_difference_as_percent_of_the_mean_size": 9.8, "mean_absolute_difference_in_changes_between_members_as_percent_of_their_mean_size": 13.0}, "RPBE against r²SCAN+rVV10": {"on_each_member's_sign": {"agree": 4, "disagree": 0}, "on_each_pair's_order": {"agree": 5, "disagree": 1}, "mean_difference": -0.72, "mean_absolute_difference_as_percent_of_the_mean_size": 22.7, "mean_absolute_difference_in_changes_between_members_as_percent_of_their_mean_size": 26.3}, "ωB97M-V on a cluster against r²SCAN+rVV10": {"on_each_member's_sign": {"agree": 2, "disagree": 0}, "on_each_pair's_order": {"agree": 1, "disagree": 0}, "mean_difference": 0.055, "mean_absolute_difference_as_percent_of_the_mean_size": 2.0, "mean_absolute_difference_in_changes_between_members_as_percent_of_their_mean_size": 1.2}, "CCSD(T) on a cluster against r²SCAN+rVV10": {"on_each_member's_sign": {"agree": 2, "disagree": 0}, "on_each_pair's_order": {"agree": 1, "disagree": 0}, "mean_difference": -0.055, "mean_absolute_difference_as_percent_of_the_mean_size": 1.7, "mean_absolute_difference_in_changes_between_members_as_percent_of_their_mean_size": 7.7}}}, {"quantity": "the reaction energy, in eV", "methods_and_checks": [{"for": ["3C-SiC, at the two atoms of one dimer (Si–Br and Si–H)"], "about": "Plane-wave PAW DFT on slabs in the DFT code, with no zero-point terms. A learned potential proposed the structures, r²SCAN+rVV10 converged them, and any other method is a single point on those. This sort of step missed our check against measurements. Against 6 measured barriers to the desorption of H₂ from Si, Ge and diamond, and of HCl and HBr from Ge, with zero-point terms added and the lowest of our mechanisms for each, r²SCAN+rVV10 was off by 0.33 eV on average (15% of their mean size), and too high in 4. On the same structures the error was 0.34 eV (15%) in HSE06-D3(BJ), 0.43 eV (19%) in rev-vdW-DF2, 0.49 eV (21%) in RPBE. Of 8 differences over 0.3 eV between those cases, r²SCAN+rVV10 had the right sign in 8, and was off by 0.63 eV (39%) on average. Most of the references rest on desorption peaks with an assumed prefactor, and are uncertain by about 15%. The largest misses, on diamond, are each for one mechanism. RPBE has no dispersion term, so can put a state that dispersion binds, as it does a large adsorbed molecule, far too high. The methods' agreement is therefore also counted without it."}, {"for": ["Ge, at the two atoms of one dimer (Ge–Br and Ge–H)", "Si, at the two atoms of one dimer (Si–Br and Si–H)", "diamond, at the two atoms of one dimer (C–Br and C–H)"], "about": "Plane-wave PAW DFT on slabs in the DFT code, with no zero-point terms. A learned potential proposed the structures, r²SCAN+rVV10 converged them, and any other method is a single point on those. This sort of step missed our check against measurements. Against 6 measured barriers to the desorption of H₂ from Si, Ge and diamond, and of HCl and HBr from Ge, with zero-point terms added and the lowest of our mechanisms for each, r²SCAN+rVV10 was off by 0.33 eV on average (15% of their mean size), and too high in 4. On the same structures the error was 0.34 eV (15%) in HSE06-D3(BJ), 0.43 eV (19%) in rev-vdW-DF2, 0.49 eV (21%) in RPBE. Of 8 differences over 0.3 eV between those cases, r²SCAN+rVV10 had the right sign in 8, and was off by 0.63 eV (39%) on average. Most of the references rest on desorption peaks with an assumed prefactor, and are uncertain by about 15%. The largest misses, on diamond, are each for one mechanism. RPBE has no dispersion term, so can put a state that dispersion binds, as it does a large adsorbed molecule, far too high. The methods' agreement is therefore also counted without it. A value “on a cluster” is a hybrid's on the slab, corrected to the named method on a cluster that is cut from it, and so isn't independent of that hybrid's."}], "members": [{"member": "3C-SiC, at the two atoms of one dimer (Si–Br and Si–H)", "r²SCAN+rVV10": 3.98, "HSE06-D3(BJ)": 4.16, "rev-vdW-DF2": 3.62, "RPBE": 3.13}, {"member": "Ge, at the two atoms of one dimer (Ge–Br and Ge–H)", "note": "Its own record lists a doubt.", "r²SCAN+rVV10": 2.3, "HSE06-D3(BJ)": 2.31, "rev-vdW-DF2": 1.89, "RPBE": 1.59, "ωB97M-V on a cluster": 2.35}, {"member": "Si, at the two atoms of one dimer (Si–Br and Si–H)", "note": "Its own record lists a doubt.", "r²SCAN+rVV10": 3.15, "CCSD(T) on a cluster": 3.1, "HSE06-D3(BJ)": 3.15, "rev-vdW-DF2": 2.89, "RPBE": 2.55, "ωB97M-V on a cluster": 3.21}, {"member": "diamond, at the two atoms of one dimer (C–Br and C–H)", "note": "Its own record lists a doubt.", "r²SCAN+rVV10": 3.28, "CCSD(T) on a cluster": 3.22, "HSE06-D3(BJ)": 3.4, "rev-vdW-DF2": 3.06, "RPBE": 2.41, "ωB97M-V": 3.36}], "agreement": {"margin": 0.03, "all methods but RPBE and ωB97M-V on a cluster and CCSD(T) on a cluster": {"on_each_member's_sign": {"agree": 4, "disagree": 0}, "on_each_pair's_order": {"agree": 6, "disagree": 0}}, "all methods": {"on_each_member's_sign": {"agree": 4, "disagree": 0}, "on_each_pair's_order": {"agree": 5, "disagree": 1}}, "HSE06-D3(BJ) against r²SCAN+rVV10": {"on_each_member's_sign": {"agree": 4, "disagree": 0}, "on_each_pair's_order": {"agree": 6, "disagree": 0}, "mean_difference": 0.0775, "mean_absolute_difference_as_percent_of_the_mean_size": 2.4, "mean_absolute_difference_in_changes_between_members_as_percent_of_their_mean_size": 12.6}, "rev-vdW-DF2 against r²SCAN+rVV10": {"on_each_member's_sign": {"agree": 4, "disagree": 0}, "on_each_pair's_order": {"agree": 6, "disagree": 0}, "mean_difference": -0.312, "mean_absolute_difference_as_percent_of_the_mean_size": 9.8, "mean_absolute_difference_in_changes_between_members_as_percent_of_their_mean_size": 13.0}, "RPBE against r²SCAN+rVV10": {"on_each_member's_sign": {"agree": 4, "disagree": 0}, "on_each_pair's_order": {"agree": 5, "disagree": 1}, "mean_difference": -0.757, "mean_absolute_difference_as_percent_of_the_mean_size": 23.8, "mean_absolute_difference_in_changes_between_members_as_percent_of_their_mean_size": 18.4}, "ωB97M-V on a cluster against r²SCAN+rVV10": {"on_each_member's_sign": {"agree": 2, "disagree": 0}, "on_each_pair's_order": {"agree": 1, "disagree": 0}, "mean_difference": 0.055, "mean_absolute_difference_as_percent_of_the_mean_size": 2.0, "mean_absolute_difference_in_changes_between_members_as_percent_of_their_mean_size": 1.2}, "CCSD(T) on a cluster against r²SCAN+rVV10": {"on_each_member's_sign": {"agree": 2, "disagree": 0}, "on_each_pair's_order": {"agree": 1, "disagree": 0}, "mean_difference": -0.055, "mean_absolute_difference_as_percent_of_the_mean_size": 1.7, "mean_absolute_difference_in_changes_between_members_as_percent_of_their_mean_size": 7.7}}}]}